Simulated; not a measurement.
{"formula": "Ag2ZnI4", "space_group": "Pmn2_1", "property": "refractive index and optical absorption", "method": {"name": "r²SCAN+rVV10 by independent particles, moved to HSE06's gap, without excitons, local fields, phonons or spin–orbit coupling", "program": "dft", "known_error": "In our tests on 54 crystals with direct gaps over 1.2 eV, it missed the refractive index measured below the gap by 3% on average, while Abbe numbers were about a quarter too high, and absorption near the edge was often only half the measured."}, "notes": ["If p, d or f levels of I form a band edge, spin–orbit coupling mixes them, which can shrink the spread between polarisations.", "The onsets share the error of HSE06's gap. In our tests on 80 compounds of Cu or Ag, HSE06 missed the measured gap by 0.35 eV on average, and was usually too narrow.", "The remaining notes are on the crystal's structure and ground state.", "r²SCAN+rVV10 puts Cu's and Ag's filled d levels too high, so such a compound's gap is typically 1 to 2 eV too narrow, and can close.", "With spin–orbit coupling a gap in r²SCAN+rVV10 is usually too narrow, so it needn't be nearer the real one than the gap without."], "caution": "Some of these results are doubtful; see the notes after them.", "values": {"refractive_index_at_long_wavelengths": 2.13, "electronic_permittivity": 4.54, "refractive_index_at_589_nm": 2.22, "refractive_index_at_589_nm_by_polarisation": {"along a": 2.2, "along b": 2.22, "along c": 2.24}, "birefringence_at_long_wavelengths": 0.032, "birefringence_at_589_nm": 0.039, "abbe_number": 17, "onset_of_direct_absorption_at_1_per_μm_eV": 3.28, "onset_above_band_gap_eV": 0.08, "onset_of_direct_absorption_at_10_per_μm_eV": 4.29, "direct_absorption_at_589_nm_per_μm": 0, "efficiency_of_an_ideal_solar_cell_0.5_μm_thick_by_direct_absorption_percent": 2.4}, "structure": {"cell": {"a": 8.817, "b": 7.617, "c": 7.245}, "sites": [["Ag", "4b", 0.2451, 0.1829, 0], ["Zn", "2a", 0, 0.6758, 0.0072], ["I", "2a", 0, 0.3639, 0.1619], ["I", "2a", 0, 0.6407, 0.6486], ["I", "4b", 0.2525, 0.8264, 0.1117]], "relaxed_in": "r²SCAN+rVV10", "starting_structure": "a calculated one from the Materials Project"}, "ground_state": {"method": "r²SCAN+rVV10", "program": "dft", "energy_above_hull_meV_per_atom": 7, "magnetic_order": "none"}, "notes_on_the_results": {"notes": ["Every transition is moved up by 0.68 eV, which makes the least direct gap 3.20 eV, as in HSE06. That is also its band gap.", "The transition across r²SCAN+rVV10's least direct gap, at Γ, is allowed: its Kane energy 2|p|²/m is 2.07 eV, as a mean over polarisations (6.2 along a, 0.00 along b and 0.00 along c). Another strong transition lies only 0.10 eV higher, and isn't counted.", "Some polarisation reaches 1 per μm at 3.22 eV, and at 3.32 eV all of them do, a spread of 0.10 eV. By axis, it is first reached at 3.22 eV along a, 3.29 eV along b and 3.32 eV along c.", "Up to 10 eV, the mean ε₂, smoothed, has peaks of 5.7 at 5.4 eV and 7.2 at 8.2 eV.", "Sunlight (AM1.5G) offers 1.1 mA/cm² above the band gap of 3.20 eV, of which a film 500 nm thick on a mirror, with no reflection at its front, absorbs 0.9. With only the radiative loss of a perfect absorber with that gap, a film's efficiency would be 2.4%.", "Spin–orbit coupling, which is left out, narrows the least direct gap by 0.30 eV, and may move the onsets by as much. A solar cell's efficiency could be far from this one."]}, "run_times": {"this_property": ["HSE06 single point with band energies (14 atoms, 24 k-points, bands at 3 k-points): 56 s on 16 vCPUs (AMD EPYC).", "r²SCAN+rVV10 single point with independent-particle optics, 2 runs (14 atoms, 36 k-points): 95 s (1 k-point for the optics, 34 empty bands) and 17 min (83 empty bands) on 4 vCPUs (AMD EPYC).", "Together these used 90 vCPU-minutes."]}}